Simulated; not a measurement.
{"formula": "TaN", "space_group": "I4_1md", "property": "lattice thermal conductivity", "of": {"temperature_K": 300}, "method": {"name": "the phonons' Boltzmann equation with three-phonon, four-phonon and isotope scattering, and wave-like tunnelling between branches, on forces from r²SCAN", "program": "The DFT code, phono3py 4.13 and FourPhonon 1.3, with our own scripts for the force constants", "known_error": "In our test of r²SCAN near 300 K on 44 crystals that are bonded in three dimensions, it lay typically 13% above single crystals' measured values and 50% above polycrystals', and one in ten was off by a factor of 2."}, "notes": ["The conductivity is a mean over directions, for the perfect lattice as it is at 0 K, whether or not that survives to this temperature.", "The force constants were fitted to the forces in 128 randomly displaced supercells, with Born charges found by perturbation theory with r²SCAN.", "The strongest bonds set the cubic forces' share, which says little of a loosely held atom.", "The carriers' medians are weighted by the heat that each mode carries, and that of the free path needn't be the product of the other two. These medians follow whichever modes still carry the heat, so more scattering can raise them.", "The carriers' speed along a direction is only its part that way, and the figures that name no direction are of the mean.", "Branches are counted from the lowest at each wavevector.", "The phonons' mesh has 3,610 wavevectors, and a listed mode's share of the heat is that of all its equivalent wavevectors together. The modes nearest Γ also stand for the longer waves that the mesh misses, so their shares, and those of the lowest frequencies, depend on the mesh. The four-phonon rates are sampled at random, so the lifetime and share of a mode that is scattered mostly that way can be far off.", "The grains' walls are taken to scatter every phonon. The values by axis within one grain include tunnelling.", "Wavevectors q are in the reciprocal axes of the conventional cell.", "The values leave out spin–orbit coupling.", "The remaining notes are on the crystal's structure and ground state.", "With spin–orbit coupling a gap in r²SCAN is usually too narrow, so it needn't be nearer the real one than the gap without."], "values": {"conductivity_W_per_m_K": 560, "conductivity_by_axis_W_per_m_K": {"a": 700, "b": 700, "c": 280}, "isotopically_pure_conductivity_W_per_m_K": 560, "conductivity_in_100_nm_grains_W_per_m_K": 75, "conductivity_by_axis_within_one_100_nm_grain_W_per_m_K": {"a": 88, "b": 88, "c": 47}, "frequency_below_which_heat_is_carried_in_100_nm_grains_cm-1": {"50%": 174, "90%": 229}, "percent_of_heat_by_the_lowest_three_branches_in_100_nm_grains": 64, "lattice_thermal_diffusivity_mm2_per_s": 190, "isochoric_heat_capacity_MJ_per_m3_K": 2.88, "heat_carriers": {"median_free_path_nm": 760, "median_speed_km_per_s": 2.5, "median_lifetime_ps": 190, "percent_of_heat_capacity_that_carries_half_the_heat": 11}, "heat_carriers_along_the_best_direction": {"median_speed_km_per_s": 1.8, "median_lifetime_ps": 210, "percent_of_heat_capacity_that_carries_half_the_heat": 5.8}, "heat_carriers_along_the_worst_direction": {"median_speed_km_per_s": 2.0, "median_lifetime_ps": 170, "percent_of_heat_capacity_that_carries_half_the_heat": 3.3}, "frequency_below_which_heat_is_carried_cm-1": {"50%": 168, "90%": 212}, "percent_of_heat_by_frequency_cm-1": {"0 to 50": 2, "50 to 75": 2, "75 to 100": 4, "100 to 125": 7, "125 to 150": 20, "150 to 175": 23, "175 to 200": 24, "200 to 225": 14, "over 225": 5}, "percent_of_heat_by_branch": {"1": 17, "2": 29, "3": 25, "4": 16, "5": 10, "6": 2, "7 to 12": 1}, "modes_that_carry_the_most_heat": [{"branch": 3, "at": "q = (3/19, 1/19, 1/5)", "equivalent_wavevectors": 16, "frequency_cm-1": 134, "speed_km_per_s": 5.9, "lifetime_ps": 180, "percent_of_heat": 0.8}, {"branch": 3, "at": "q = (4/19, 1/19, 1/5)", "equivalent_wavevectors": 16, "frequency_cm-1": 166, "speed_km_per_s": 5.2, "lifetime_ps": 180, "percent_of_heat": 0.6}, {"branch": 3, "at": "q = (1/19, 0, 0)", "equivalent_wavevectors": 4, "frequency_cm-1": 43, "speed_km_per_s": 7.1, "lifetime_ps": 210, "percent_of_heat": 0.6}, {"branch": 3, "at": "q = (3/19, 1/19, 2/5)", "equivalent_wavevectors": 16, "frequency_cm-1": 146, "speed_km_per_s": 5.2, "lifetime_ps": 160, "percent_of_heat": 0.6}, {"branch": 3, "at": "q = (3/19, 2/19, 1/5)", "equivalent_wavevectors": 16, "frequency_cm-1": 144, "speed_km_per_s": 5.2, "lifetime_ps": 160, "percent_of_heat": 0.6}, {"branch": 3, "at": "q = (3/19, 0, 1/5)", "equivalent_wavevectors": 8, "frequency_cm-1": 130, "speed_km_per_s": 6.1, "lifetime_ps": 220, "percent_of_heat": 0.5}, {"branch": 3, "at": "q = (3/19, 1/19, 0)", "equivalent_wavevectors": 8, "frequency_cm-1": 129, "speed_km_per_s": 6.1, "lifetime_ps": 210, "percent_of_heat": 0.5}, {"branch": 3, "at": "q = (2/19, 1/19, 3/5)", "equivalent_wavevectors": 16, "frequency_cm-1": 147, "speed_km_per_s": 4.9, "lifetime_ps": 160, "percent_of_heat": 0.5}], "heat_capacity_weighted_anharmonic_linewidth_percent_of_frequency": 0.052, "cubic_forces_at_classical_thermal_displacements_percent_of_harmonic": 9, "four_phonon_percent_of_heat_carrying_phonons_scattering": 23, "tunnelling_percent_of_conductivity": 0}, "measured": ["Measured on TaN (ε, hexagonal, P-62m): thermal conductivity 9.54 W/(m K).", "Measured on TaN (hexagonal): thermal conductivity 8.58 W/(m K).", "Measured on TaN (P-6m2): thermal conductivity 928 W/(m K) (along c, the total, of which electrons carry little, at room temperature, by time-domain thermoreflectance, on a single crystal).", "Measured on TaN (hexagonal): thermal conductivity 8.31 W/(m K).", "Measured on TaN (ε, hexagonal B35): thermal conductivity 9.54 W/(m K).", "Measured on TaN (hexagonal): thermal conductivity 9.6 W/(m K)."], "structure": {"cell": {"a": 2.901, "c": 10.239}, "sites": [["Ta", "4a", 0, 0, 0], ["N", "4a", 0, 0, 0.4185]], "relaxed_in": "r²SCAN", "starting_structure": "a calculated one from the Alexandria database"}, "ground_state": {"method": "r²SCAN", "program": "dft", "energy_above_hull_meV_per_atom": 60, "magnetic_order": "none"}, "notes_on_the_results": {"notes": ["The conductivity would be 90% higher without four-phonon scattering, and 36% lower in the relaxation-time approximation. The rise without four-phonon scattering is more than those collisions' share suggests, partly since it rests on modes with little other scattering, which are sampled coarsely.", "By the fitted force constants, the lowest optical mode at Γ is 166 cm⁻¹, moving the atoms mostly perpendicular to c, with 98% of its kinetic energy on Ta; and the lowest mode of the waves that double the cell, at the zone-boundary point q = (0, 0, 1), is 114 cm⁻¹, moving the atoms mostly perpendicular to c, with 95% of its kinetic energy on Ta. A mode can be low because its atoms are heavy, so these shares needn't show which atom is held most loosely.", "A separate calculation of its harmonic spectrum, by frozen waves, found no imaginary mode at its own wavevectors.", "The remaining notes are on the crystal's structure and ground state.", "The crystal lies 60 meV per atom above another structure of this formula, a measured one (COD 2106407) in space group P-62m.", "At its size, the gap in r²SCAN is typically 20 to 40% too narrow, by our tests, and can be under half the real one."]}, "run_times": {"this_property": ["Drawing of randomly displaced supercells: 1 s on 4 vCPUs (Intel Xeon).", "r²SCAN single point, 126 runs: from 6 s (16 atoms, 3×3×3 k-mesh) to 21 s (32 atoms, 18 k-points) on 4 vCPUs (AMD EPYC), summing to 26 min.", "r²SCAN single point, 6 runs: from 9 s (28 atoms, 36 k-points) to 15 s (32 atoms, 60 k-points) on 16 vCPUs (AMD EPYC), summing to 70 s.", "r²SCAN DFPT permittivity and Born charges with their ground state (4 atoms, 512 k-points, 1,728-point k-mesh for the density and further k-points of its own for the field's response): 59 s on 4 vCPUs (AMD EPYC).", "phono3py and FourPhonon, phonon Boltzmann transport with three-phonon scattering and randomly sampled four-phonon processes, after a fit of force constants to given forces (4 atoms, 3,610 three-phonon q-points): 3.1 min on 16 vCPUs (Intel Xeon).", "Together these used 3.0 vCPU-hours."]}}